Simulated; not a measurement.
{"material": "amorphous SiO₂/largely crystalline HfO₂ with an oxide layer of 75% Y and 25% Sr", "family": "dipole layers between amorphous silica and largely crystalline hafnia", "design": {"dopant": "Sr", "codopant": "Y", "share": 75}, "added_cations_1e14_per_cm2": {"Sr": 1.81, "Y": 5.44}, "method": "Learned potentials made this structure. NEP89 quenched the two films, and PET-MAD relaxed them, and then, with every mass set to 25 u, melted the middle of the stack at 5000 K, held it at 3200 K for 4.5 ps, cooled it to 1400 K in 9 ps and then to 100 K, and relaxed it. r²SCAN at 500 eV (PAW, Γ point, dipole correction) then relaxed it for up to 12 steps, towards 0.12 eV/Å. Atoms tagged 0 stayed where the potentials put them, and those tagged 2 moved as one body. The undoped stacks' and crystalline oxides' values were calculated beforehand in the DFT code, with the same PAW files. A threshold shift is the vacuum step of a blank, which is the same stack with a layer of HfO₂, less this stack's.", "check_against_measurements": "This method missed its check: for six elements, differences between mean shifts were 0.32 V off, where 0.25 was allowed and predicting no change gives 0.44. That supports a large change's direction, and not its size. The other quantities are unchecked. Measured with Sr alone, in other stacks: the most negative of five caps of unknown dose (Kirsch et al., Applied Physics Letters, 2008), whose shifts were 0.25 to 0.6 V in size (Sivasubramani et al., VLSI Symposium 2007). Measured with Y alone, in other stacks: −0.14 V for 0.1 nm of its oxide, and −0.22 V for 0.7 nm (Zheng et al., IEEE Transactions on Electron Devices, 2022).", "limits": "There is no silicon channel, gate metal or fixed charge, and the layer was put at the interface by hand. The potentials have no explicit long-range electrostatics. PET-MAD's energies favour large dipoles more than r²SCAN's do, so it probably exaggerates differences between layers. The slab's free faces can set its gap. The melt's height is fixed by an assumed volume for each oxide, which the added thickness mostly repeats.", "note": "This is one small glass. Its step scatters from glass to glass by 0.6 to 1.2 V, depending on the layer, so only the mean of many is a prediction. A state's shares are as the DFT code divides it among the atoms, and another division would give other shares.", "zero_of_the_shifts": "The blank only adds HfO₂ to HfO₂, which should shift nothing, yet its vacuum step lies 0.26 ± 0.05 V from that of the stack with no layer, for an unknown cause. So the zero of these shifts is unsure by about that much, and those from the blank were mostly more negative than the measured ones.", "threshold_shift_of_all_cells_V": {"mean": -0.587, "standard_error": 0.08, "cells": 128, "mean_from_the_stack_with_no_layer": -0.322}, "r2SCAN": {"vacuum_step_hafnia_less_silica_eV": -0.816, "slab_gap_eV": 4.395, "highest_filled_state_shares": {"O": 0.94, "Si": 0.01, "Hf": 0.01, "Y": 0.03, "Sr": 0.0}, "lowest_empty_state_shares": {"O": 0.6, "Si": 0.07, "Hf": 0.05, "Y": 0.16, "Sr": 0.11}, "threshold_shift_V": -0.802, "largest_force_left_eV_per_angstrom": 0.057, "dopants": {"Sr": {"effective_coordination_number": 4.99, "oxygen_bond_angstrom": 2.502, "share_of_its_oxygens_on_Si": 0.6, "share_of_its_oxygens_on_Hf": 0.5}, "Y": {"effective_coordination_number": 5.02, "oxygen_bond_angstrom": 2.251, "share_of_its_oxygens_on_Si": 0.44, "share_of_its_oxygens_on_Hf": 0.6}}, "Si_O_Si_bridges": 42, "oxygens_on_one_Si": 12, "O_O_bonds": 0}, "structure_from_the_learned_potentials": {"cell_angstrom": [10.5, 10.5, 30.0], "elements": "O O O O O O Si Si O Si Si O Si Si O O O Si O O O O O Si O Si O O O O O O Si O O Si Si Si O Si O O O O Si O O O Si O O Si Si Si O Si O O O Si O Si O O O Si O O O Si O O O Hf O Hf O O Hf O O O O O Hf Hf O O O O O O Hf O Hf O O O O Hf O O O O O O Hf Hf Hf Hf O O Hf O O O Hf Hf O O O Hf O O O Hf Hf Hf O Hf O O O Hf Hf O O Hf O O O O O Hf Y O Y Y Y O O Y O Sr Y O O O Sr O O O O", "tags": "0100101101011100000011111000011001011101100101010000111000100011111111112112211222121222121121121111222111121211222221222121222221211211121121111111111111111111111", "positions_angstrom": [[6.141, 8.973, 7.738], [10.146, 3.596, 12.608], [9.391, 1.949, 9.498], [10.166, 5.298, 6.692], [0.683, 7.721, 10.386], [6.963, 2.756, 8.85], [8.345, 3.209, 9.572], [0.053, 9.219, 14.23], [1.742, 6.793, 5.92], [4.25, 8.68, 10.921], [8.683, 5.002, 7.298], [9.848, 0.189, 13.876], [8.761, 3.373, 13.401], [6.028, 9.112, 13.233], [5.403, 3.307, 6.893], [3.148, 7.397, 8.097], [1.824, 9.548, 8.421], [3.17, 6.574, 6.692], [3.683, 3.306, 8.87], [4.172, 9.455, 9.487], [5.666, 9.087, 11.658], [7.792, 4.731, 13.245], [9.121, 6.382, 11.545], [3.436, 3.264, 10.563], [3.067, 9.203, 11.862], [0.199, 6.823, 6.442], [8.494, 9.266, 7.014], [4.538, 7.1, 5.964], [6.724, 8.22, 5.443], [3.736, 1.882, 11.327], [1.831, 3.801, 13.913], [7.877, 6.436, 7.077], [0.592, 8.653, 9.008], [1.927, 3.707, 11.135], [10.077, 9.801, 9.491], [9.046, 0.408, 9.895], [0.111, 7.067, 11.77], [8.524, 0.453, 12.95], [7.638, 0.006, 9.252], [7.92, 5.305, 11.669], [4.932, 10.006, 14.069], [3.407, 5.007, 6.944], [8.854, 4.558, 8.871], [1.036, 5.862, 12.323], [5.357, 8.448, 6.381], [6.593, 5.978, 11.09], [4.016, 9.436, 6.723], [7.07, 7.518, 16.616], [8.147, 7.855, 6.232], [7.968, 3.675, 6.612], [6.979, 1.038, 6.905], [7.304, 10.127, 7.726], [2.141, 0.111, 15.875], [5.15, 5.731, 10.368], [6.644, 10.372, 16.78], [4.506, 4.257, 7.859], [0.11, 7.644, 7.844], [5.345, 5.358, 8.773], [6.138, 7.703, 13.994], [3.329, 9.028, 8.171], [9.567, 7.525, 5.464], [6.842, 2.643, 7.24], [8.063, 3.79, 11.046], [9.03, 3.112, 14.998], [0.503, 6.522, 16.441], [8.706, 4.062, 16.322], [4.443, 4.463, 11.079], [0.876, 0.926, 16.447], [4.301, 7.074, 10.64], [1.187, 4.236, 12.507], [7.442, 9.895, 13.426], [8.525, 5.551, 15.736], [10.379, 3.602, 24.556], [3.35, 9.41, 19.168], [10.407, 7.855, 20.707], [10.377, 10.293, 23.03], [5.128, 9.175, 22.743], [6.843, 2.63, 20.658], [5.142, 6.774, 20.325], [5.127, 6.453, 22.544], [5.128, 3.923, 22.734], [6.876, 3.604, 24.553], [1.603, 2.883, 18.853], [8.627, 9.178, 22.737], [5.133, 1.482, 20.45], [6.877, 5.042, 23.024], [10.38, 6.409, 24.495], [10.375, 1.16, 24.507], [6.894, 0.107, 20.79], [1.626, 9.173, 22.738], [10.364, 5.311, 20.832], [3.378, 5.335, 20.85], [1.627, 7.701, 24.127], [3.382, 0.069, 20.908], [3.392, 4.059, 19.136], [8.628, 3.928, 22.741], [4.912, 0.278, 18.855], [10.492, 8.208, 12.967], [3.394, 2.611, 20.626], [0.001, 9.353, 19.349], [5.135, 1.202, 22.546], [8.627, 6.455, 22.541], [3.374, 8.849, 24.557], [5.13, 5.387, 18.888], [1.687, 5.424, 18.919], [1.602, 0.107, 19.026], [6.888, 4.055, 19.172], [1.627, 2.454, 24.132], [8.651, 6.695, 20.367], [5.127, 7.702, 24.13], [8.645, 5.442, 18.755], [8.904, 0.146, 18.834], [10.38, 5.04, 23.024], [3.378, 6.406, 24.499], [1.632, 6.45, 22.541], [10.376, 8.85, 24.554], [3.377, 10.287, 23.029], [9.186, 7.208, 16.729], [6.877, 6.41, 24.498], [6.878, 8.851, 24.556], [8.628, 1.208, 22.546], [1.645, 1.52, 20.461], [1.629, 3.921, 22.737], [9.7, 8.793, 15.546], [3.379, 3.6, 24.554], [3.378, 5.039, 23.024], [8.627, 7.705, 24.126], [5.129, 2.456, 24.128], [3.38, 1.158, 24.498], [8.605, 1.444, 20.446], [1.624, 1.201, 22.549], [6.931, 7.779, 20.339], [1.675, 8.079, 18.752], [6.878, 10.293, 23.031], [10.373, 3.996, 19.21], [10.36, 0.067, 20.95], [3.405, 7.886, 20.614], [8.628, 2.455, 24.133], [3.109, 4.19, 17.025], [8.617, 2.885, 18.992], [6.882, 1.16, 24.506], [5.155, 2.896, 18.806], [10.389, 2.579, 20.701], [1.679, 6.734, 20.459], [3.307, 0.509, 12.923], [7.209, 3.677, 16.885], [6.885, 9.412, 18.817], [6.289, 6.008, 15.345], [5.206, 8.778, 16.095], [6.948, 5.305, 20.831], [1.613, 9.652, 14.589], [1.57, 3.103, 15.964], [3.146, 9.726, 16.82], [5.112, 1.713, 16.752], [2.487, 6.489, 17.056], [8.972, 0.246, 11.464], [10.117, 3.768, 17.084], [9.039, 8.072, 18.562], [8.914, 0.731, 16.403], [4.892, 8.174, 18.556], [7.994, 1.969, 13.105], [3.028, 1.319, 15.172], [4.338, 6.772, 15.914]]}, "structure_after_r2SCAN": {"cell_angstrom": [10.5, 10.5, 30.0], "elements": "O O O O O O Si Si O Si Si O Si Si O O O Si O O O O O Si O Si O O O O O O Si O O Si Si Si O Si O O O O Si O O O Si O O Si Si Si O Si O O O Si O Si O O O Si O O O Si O O O Hf O Hf O O Hf O O O O O Hf Hf O O O O O O Hf O Hf O O O O Hf O O O O O O Hf Hf Hf Hf O O Hf O O O Hf Hf O O O Hf O O O Hf Hf Hf O Hf O O O Hf Hf O O Hf O O O O O Hf Y O Y Y Y O O Y O Sr Y O O O Sr O O O O", "tags": "0100101101011100000011111000011001011101100101010000111000100011111111112112211222121222121121121111222111121211222221222121222221211211121121111111111111111111111", "positions_angstrom": [[6.141, 8.973, 7.738], [10.294, 3.633, 12.549], [9.391, 1.949, 9.498], [10.166, 5.298, 6.692], [0.748, 7.741, 10.377], [6.963, 2.756, 8.85], [8.353, 3.207, 9.58], [0.369, 9.371, 14.156], [1.742, 6.793, 5.92], [4.407, 8.691, 10.908], [8.683, 5.002, 7.298], [10.151, 0.313, 13.716], [8.946, 3.431, 13.398], [6.309, 9.098, 13.102], [5.403, 3.307, 6.893], [3.148, 7.397, 8.097], [1.824, 9.548, 8.421], [3.17, 6.574, 6.692], [3.683, 3.306, 8.87], [4.172, 9.455, 9.487], [5.879, 9.119, 11.535], [7.929, 4.75, 13.249], [9.236, 6.416, 11.589], [3.527, 3.274, 10.556], [3.284, 9.201, 11.915], [0.199, 6.823, 6.442], [8.494, 9.266, 7.014], [4.538, 7.1, 5.964], [6.724, 8.22, 5.443], [3.881, 1.894, 11.284], [2.018, 3.866, 13.874], [7.877, 6.436, 7.077], [0.592, 8.653, 9.008], [2.034, 3.715, 11.116], [10.077, 9.801, 9.491], [9.051, 0.415, 9.872], [0.238, 7.103, 11.792], [8.724, 0.512, 12.953], [7.638, 0.006, 9.252], [8.035, 5.327, 11.674], [5.242, 10.012, 13.957], [3.407, 5.007, 6.944], [8.854, 4.558, 8.871], [1.179, 5.896, 12.297], [5.357, 8.448, 6.381], [6.717, 5.964, 11.036], [4.016, 9.436, 6.723], [7.528, 7.768, 16.488], [8.147, 7.855, 6.232], [7.968, 3.675, 6.612], [6.979, 1.038, 6.905], [7.304, 10.127, 7.726], [2.539, 0.274, 15.784], [5.245, 5.73, 10.372], [7.112, 10.703, 16.622], [4.506, 4.257, 7.859], [0.11, 7.644, 7.844], [5.345, 5.358, 8.773], [6.483, 7.673, 13.791], [3.329, 9.028, 8.171], [9.567, 7.525, 5.464], [6.842, 2.643, 7.24], [8.144, 3.788, 11.067], [9.314, 3.271, 14.98], [0.949, 6.927, 16.267], [9.179, 4.398, 16.174], [4.54, 4.466, 11.081], [1.3, 1.106, 16.376], [4.432, 7.088, 10.637], [1.331, 4.274, 12.487], [7.717, 9.879, 13.406], [9.046, 5.847, 15.497], [10.921, 4.048, 24.361], [3.864, 9.782, 19.019], [10.926, 8.296, 20.543], [10.92, 10.738, 22.836], [5.67, 9.62, 22.548], [7.35, 3.05, 20.481], [5.666, 7.196, 20.14], [5.669, 6.898, 22.349], [5.67, 4.368, 22.539], [7.418, 4.049, 24.358], [2.114, 3.253, 18.603], [9.17, 9.623, 22.543], [5.647, 1.881, 20.249], [7.42, 5.487, 22.829], [10.922, 6.854, 24.301], [10.918, 1.605, 24.313], [7.409, 0.544, 20.598], [2.169, 9.618, 22.544], [10.894, 5.747, 20.628], [3.908, 5.757, 20.644], [2.169, 8.146, 23.933], [3.925, 0.494, 20.727], [3.938, 4.46, 18.925], [9.171, 4.373, 22.547], [5.378, 0.679, 18.64], [10.726, 8.278, 12.962], [3.91, 3.032, 20.412], [0.508, 9.776, 19.17], [5.678, 1.647, 22.352], [9.17, 6.901, 22.346], [3.917, 9.294, 24.363], [5.662, 5.784, 18.711], [2.212, 5.798, 18.725], [2.147, 0.49, 18.863], [7.381, 4.462, 19.0], [2.17, 2.899, 23.938], [9.18, 7.145, 20.182], [5.669, 8.147, 23.936], [9.246, 5.942, 18.485], [9.414, 0.601, 18.667], [10.922, 5.485, 22.83], [3.92, 6.852, 24.305], [2.174, 6.896, 22.347], [10.918, 9.296, 24.36], [3.92, 10.732, 22.835], [9.598, 7.435, 16.691], [7.419, 6.855, 24.304], [7.42, 9.296, 24.362], [9.171, 1.653, 22.352], [2.172, 1.931, 20.262], [2.172, 4.366, 22.543], [10.057, 9.078, 15.517], [3.921, 4.046, 24.36], [3.921, 5.484, 22.83], [9.169, 8.151, 23.931], [5.671, 2.901, 23.934], [3.922, 1.604, 24.304], [9.131, 1.895, 20.261], [2.166, 1.646, 22.355], [7.45, 8.205, 20.203], [2.168, 8.451, 18.612], [7.42, 10.739, 22.837], [10.918, 4.419, 19.016], [10.896, 0.509, 20.753], [3.92, 8.298, 20.462], [9.17, 2.9, 23.938], [3.665, 4.493, 16.831], [9.138, 3.362, 18.839], [7.424, 1.606, 24.312], [5.691, 3.28, 18.614], [10.936, 3.02, 20.504], [2.192, 7.134, 20.272], [3.579, 0.535, 12.898], [7.656, 4.167, 16.783], [7.411, 9.828, 18.684], [6.694, 6.172, 15.332], [5.701, 9.027, 16.025], [7.524, 5.732, 20.622], [1.938, 9.86, 14.471], [2.067, 3.302, 15.971], [3.529, 9.832, 16.682], [5.617, 2.067, 16.558], [2.911, 6.897, 16.87], [8.989, 0.357, 11.432], [10.616, 4.123, 16.893], [9.491, 8.535, 18.436], [9.365, 0.973, 16.224], [5.445, 8.565, 18.435], [8.165, 2.006, 13.24], [3.468, 1.462, 15.107], [4.812, 7.064, 15.871]]}, "run_times": ["melt and quench of 2 cells with the learned potential PET-MAD, 64 runs (163 atoms): 2,223 to 6,086 s each on 4 vCPUs (AMD EPYC, Intel Xeon).", "r²SCAN relaxation, 128 runs (163 atoms): 107 to 1,267 s each on 16 vCPUs (AMD EPYC, Intel Xeon).", "HSE06 single point, 4 runs (163 atoms): 440 to 743 s each on 16 vCPUs (AMD EPYC)."]}